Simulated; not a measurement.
{"formula": "Pd15AgSn4", "space_group": "P4/mmm", "property": "electric field gradients and quadrupole couplings", "method": {"name": "r²SCAN", "program": "our DFT code", "known_error": "In our tests on 74 crystals, 83 quadrupole couplings of various elements lay typically 10% from the measured ones, and within 25% four times in five, though small ones can be far off."}, "notes": ["The gradients are for atoms at rest. Vzz is the tensor's principal value of largest size. A coupling is the size of eQVzz/h, for the isotope's tabulated quadrupole moment Q (Stone, IAEA, INDC(NDS)-0833, 2021). A site's number counts its element's sites in the structure's order.", "Spin–orbit coupling is left out, which can move the gradients at and beside Sn. In our tests it moved some heavy elements' by next to nothing, and Bi's in Bi₂Se₃ by over half."], "caution": "Some of these results are doubtful; see the notes after them.", "values": {"sites": {"Pd1": {"Vzz_1e21_V_per_m2": 1.21, "asymmetry": 0.0, "Vzz_axis": "along c", "isotope": "105Pd", "quadrupole_coupling_size_MHz": 19.3, "highest_NQR_line_MHz": 5.79}, "Pd2": {"Vzz_1e21_V_per_m2": -8.15, "asymmetry": 0.01, "Vzz_axis": "at right angles to c", "isotope": "105Pd", "quadrupole_coupling_size_MHz": 130, "highest_NQR_line_MHz": 39.0}, "Pd3": {"Vzz_1e21_V_per_m2": -6.69, "asymmetry": 0.0, "Vzz_axis": "along c", "isotope": "105Pd", "quadrupole_coupling_size_MHz": 107, "highest_NQR_line_MHz": 32.0}, "Pd4": {"Vzz_1e21_V_per_m2": -7.85, "asymmetry": 0.0, "Vzz_axis": "along c", "isotope": "105Pd", "quadrupole_coupling_size_MHz": 125, "highest_NQR_line_MHz": 37.6}, "Pd5": {"Vzz_1e21_V_per_m2": -3.81, "asymmetry": 0.2, "Vzz_axis": "at right angles to c", "isotope": "105Pd", "quadrupole_coupling_size_MHz": 60.8, "highest_NQR_line_MHz": 18.1}, "Pd6": {"Vzz_1e21_V_per_m2": -8.14, "asymmetry": 0.08, "Vzz_axis": "at right angles to c", "isotope": "105Pd", "quadrupole_coupling_size_MHz": 130, "highest_NQR_line_MHz": 38.9}, "Ag": {"Vzz_1e21_V_per_m2": 0.61, "asymmetry": 0.0}, "Sn1": {"Vzz_1e21_V_per_m2": -2.08, "asymmetry": 0.0}, "Sn2": {"Vzz_1e21_V_per_m2": null}}}, "structure": {"cell": {"a": 4.005, "c": 19.849}, "sites": [["Pd", "1a", 0, 0, 0], ["Pd", "2e", 0, 0.5, 0.5], ["Pd", "2g", 0, 0, 0.1998], ["Pd", "2g", 0, 0, 0.3995], ["Pd", "4i", 0, 0.5, 0.0998], ["Pd", "4i", 0, 0.5, 0.2988], ["Ag", "1c", 0.5, 0.5, 0], ["Sn", "2h", 0.5, 0.5, 0.1963], ["Sn", "2h", 0.5, 0.5, 0.399]], "relaxed_in": "r²SCAN", "starting_structure": "a calculated one from the Alexandria database"}, "ground_state": {"method": "r²SCAN", "program": "our DFT code", "energy_above_hull_meV_per_atom": 19, "magnetic_order": "none"}, "notes_on_the_results": {"notes": ["In 10²¹ V/m², Vzz comes out as −0.19 (asymmetry 0.00) at Sn2. That isn't given as a value, since it changes much with the k-points.", "At Pd1, a coarser mesh of k-points changes the gradient by 6%.", "By Löwdin's projections, Pd2's d orbitals hold 9.38 electrons, and dxy + dx²−y² − (dxz + dyz)/2 − dz² is −0.06, with z along the axis of Vzz; Pd4's d orbitals hold 9.38 electrons, and dxy + dx²−y² − (dxz + dyz)/2 − dz² is −0.05, with z along the axis of Vzz; Pd6's d orbitals hold 9.37 electrons, and dxy + dx²−y² − (dxz + dyz)/2 − dz² is −0.05, with z along the axis of Vzz. These counts move charge from anions to cations, so they compare only between sites with like neighbours, and to about 0.03 electron. A positive imbalance makes Vzz more positive, but uneven p orbitals, which aren't counted, often outweigh it.", "The gradient at Pd1, Pd2, Pd3, Pd4, Pd5 and Pd6 is what is left of large parts that cancel. In our repeats of gradients over 0.3 × 10²¹ V/m² that passed our other checks, our DFT code's and VASP's sizes differed by over a quarter at 3 of 36 sites of Pd and 12 of 55 of Pt.", "At Ag and Sn1, a coarser mesh of k-points may change the gradient by up to a quarter, or by 0.04 × 10²¹ V/m² where it is small."]}, "run_times": {"this_property": ["Our DFT code, r²SCAN single point with electric field gradients, 2 runs (20 atoms): 13 s (288 k-points) and 26 s (576 k-points) on 16 vCPUs (AMD EPYC).", "Our DFT code, r²SCAN single point (20 atoms, 676 k-points): 31 s on 16 vCPUs (AMD EPYC).", "Together these used 19 vCPU-minutes."]}}